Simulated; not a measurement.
{"formula": "NaPb2AcSe4", "space_group": "I4/mmm", "property": "refractive index and optical absorption", "method": {"name": "r²SCAN+rVV10 by independent particles, moved to HSE06's gap, without excitons, local fields, phonons or spin–orbit coupling", "program": "dft", "known_error": "In our test on PbTe, whose gap spin–orbit coupling nearly closes, this method falsely made it a solar cell of 28% efficiency."}, "notes": ["If p, d or f levels of Pb form a band edge, spin–orbit coupling mixes them, which can shrink the spread between polarisations.", "The onsets share the error of HSE06's gap. In our tests on 56 compounds of Tl, Pb or Bi, HSE06 without spin–orbit coupling missed the measured gap by 0.5 eV on average, and was usually too wide.", "Coordinates of k are in the reciprocal axes of the conventional cell.", "The remaining notes are on the crystal's structure and ground state.", "The ground state's two gaps alone don't show whether spin–orbit coupling has inverted the bands.", "Without spin–orbit coupling, the gap in r²SCAN+rVV10 of a compound of Pb, Bi or Po can be far wider than the real one, as it is in PbTe and Bi₂Te₃.", "With spin–orbit coupling a gap in r²SCAN+rVV10 is usually too narrow, unless the bands are inverted, so it needn't be nearer the real one than the gap without."], "caution": "Some of these results are doubtful; see the notes after them.", "values": {"refractive_index_at_long_wavelengths": 3.21, "electronic_permittivity": 10.3, "refractive_index_at_589_nm": 4.12, "refractive_index_at_589_nm_by_polarisation": {"across c": 4.16, "along c": 4.06}, "birefringence_at_long_wavelengths": 0.067, "birefringence_at_589_nm": 0.102, "abbe_number": null, "onset_of_direct_absorption_at_1_per_μm_eV": 1.44, "onset_above_band_gap_eV": 0.18, "onset_of_direct_absorption_at_10_per_μm_eV": 2.1, "direct_absorption_at_589_nm_per_μm": 10, "efficiency_of_an_ideal_solar_cell_0.5_μm_thick_by_direct_absorption_percent": 28.2}, "structure": {"cell": {"a": 6.166, "c": 12.335}, "sites": [["Na", "2a", 0, 0, 0], ["Pb", "4d", 0, 0.5, 0.25], ["Ac", "2b", 0, 0, 0.5], ["Se", "4c", 0, 0.5, 0], ["Se", "4e", 0, 0, 0.2486]], "relaxed_in": "r²SCAN+rVV10", "starting_structure": "a calculated one from the Alexandria database"}, "ground_state": {"method": "r²SCAN+rVV10", "program": "dft", "energy_above_hull_meV_per_atom": 0, "magnetic_order": "none"}, "notes_on_the_results": {"notes": ["Spin–orbit coupling takes much of HSE06's gap, so this spectrum, which lacks it, may be far from the real one.", "Every transition is moved up by 0.17 eV, which makes the least direct gap 1.26 eV, as in HSE06. That is also its band gap.", "The transition across r²SCAN+rVV10's least direct gap, at the zone-boundary point k = (0.5, 0.5, 0), is allowed: its Kane energy 2|p|²/m is 1.92 eV, as a mean over polarisations (2.9 across c and 0.00 along c).", "Some polarisation reaches 1 per μm at 1.36 eV, and at 1.65 eV all of them do, a spread of 0.29 eV. By axis, it is first reached at 1.36 eV across c and 1.65 eV along c.", "Up to 8 eV, the mean ε₂, smoothed by 0.1 eV, has peaks of 20 at 3.1 eV and 7.2 at 6.2 eV.", "Light of 589 nm lies above the direct gap, so the index there is the real part of a complex one, which we haven't tested and which can change fast with the wavelength. The mean index rises by 0.5529 from 656 to 486 nm, for an Abbe number of 5.7, which doesn't count, since the crystal absorbs at or near those wavelengths.", "Sunlight (AM1.5G) offers 37.1 mA/cm² above the band gap of 1.26 eV, of which a film 500 nm thick on a mirror, with no reflection at its front, absorbs 31.9. With only the radiative loss of a perfect absorber with that gap, a film's efficiency would be 28.2%.", "Spin–orbit coupling, which is left out, narrows the least direct gap by 0.78 eV, and may move the onsets by as much. A solar cell's efficiency could be far from this one."]}, "run_times": {"this_property": ["HSE06 single point with band energies (8 atoms, 75 k-points, bands at 5 k-points): 29 s on 32 vCPUs (Intel Xeon).", "r²SCAN+rVV10 single point with independent-particle optics, 2 runs (8 atoms, 75 k-points): 46 s (1 k-point for the optics, 26 empty bands) and 5.5 min (54 empty bands, k·p interpolation between the k-points) on 4 vCPUs (Intel Xeon).", "Together these used 41 vCPU-minutes."]}}